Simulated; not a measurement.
{"formula": "K2SrZn2O4", "space_group": "C2/m", "property": "refractive index and optical absorption", "method": {"name": "r²SCAN by independent particles, moved to HSE06's gap, without excitons, local fields, phonons or spin–orbit coupling", "program": "dft", "known_error": "In our tests on 54 crystals with direct gaps over 1.2 eV, it missed the refractive index measured below the gap by 3% on average, while Abbe numbers were about a quarter too high, and absorption near the edge was often only half the measured."}, "notes": ["The onsets share the error of HSE06's gap. In our tests on 31 oxides and halides of Zn, Cd, Ga, In, Ge, Sn or Sb, HSE06's gap was nearly always narrower than the measured one, by 0.55 eV on average.", "The remaining notes are on the crystal's structure and ground state.", "The gap of an oxide of Zn, Cd, In or tetravalent Sn in r²SCAN is often half the real one."], "structure": {"cell": {"a": 12.295, "b": 3.605, "c": 9.029, "beta": 130.73}, "sites": [["K", "4i", 0.1657, 0, 0.7724], ["Sr", "2a", 0, 0, 0], ["Zn", "4i", 0.3604, 0, 0.6315], ["O", "4i", 0.2298, 0, 0.3507], ["O", "4i", 0.4461, 0, 0.1374]], "relaxed_in": "r²SCAN", "starting_structure": "a calculated one from the Alexandria database"}, "values": {"refractive_index_at_long_wavelengths": 1.76, "electronic_permittivity": 3.08, "refractive_index_at_589_nm": 1.8, "refractive_index_at_589_nm_by_polarisation": {"at 19° from a": 1.74, "along b": 1.78, "at 60° from c": 1.86}, "birefringence_at_long_wavelengths": 0.1, "birefringence_at_589_nm": 0.111, "abbe_number": 25, "onset_of_direct_absorption_at_1_per_μm_eV": 3.6, "onset_above_band_gap_eV": 0.08, "onset_of_direct_absorption_at_10_per_μm_eV": 4.6, "direct_absorption_at_589_nm_per_μm": 0, "efficiency_of_an_ideal_solar_cell_0.5_μm_thick_by_direct_absorption_percent": 0.8}, "ground_state": {"method": "r²SCAN", "program": "dft", "energy_above_hull_meV_per_atom": 9, "magnetic_order": "none"}, "notes_on_the_results": {"notes": ["Every transition is moved up by 1.06 eV, which makes the least direct gap 3.56 eV, as in HSE06. The band gap in HSE06 is 3.52 eV, and without phonons nothing is absorbed between the two.", "The transition across r²SCAN's least direct gap, at Γ, is weak: its Kane energy 2|p|²/m is 0.85 eV, as a mean over polarisations. The first transition at that point whose mean Kane energy is 1 eV or more lies 0.38 eV higher.", "Some polarisation reaches 1 per μm at 3.57 eV, and at 3.93 eV all of them do, a spread of 0.36 eV. The first polarisation lies at 18° from a and the last at 52° from c, 83° apart.", "Up to 11 eV, the mean ε₂, smoothed by 0.1 eV, has a peak of 3.0 at 8.5 eV."]}, "run_times": {"this_property": ["HSE06 single point with band energies (9 atoms, 81 k-points, bands at 6 k-points): 16 s on 16 vCPUs (Intel Xeon).", "r²SCAN single point with independent-particle optics (9 atoms, 120 k-points, 60-point k-mesh for the optics, 75 bands, k·p interpolation between the k-points): 53 s on 4 vCPUs (Intel Xeon).", "r²SCAN single point with independent-particle optics (9 atoms, 120 k-points, 1 k-point for the optics, 21 empty bands): 13 s on 4 vCPUs (Intel Xeon).", "Together these used 8.7 vCPU-minutes."]}}